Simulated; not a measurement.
{"formula": "Bi2SnSe4", "space_group": "Cmcm", "property": "band gap under pressure", "method": {"name": "r²SCAN+rVV10, from cells of slightly less and more volume with the shape and atoms relaxed, at 0 K", "program": "dft", "known_error": "In our tests of r²SCAN on nine mostly stiff crystals without moments, the gap's dE/d ln V was on average 1.0 eV from the measured one and its dE/dP 7 meV per GPa, though a soft crystal's error per GPa can be many times that."}, "notes": ["The remaining notes are on the crystal's structure and ground state.", "The ground state's two gaps alone don't show whether spin–orbit coupling has inverted the bands.", "Without spin–orbit coupling, the gap in r²SCAN+rVV10 of a compound of Pb, Bi or Po can be far wider than the real one, as it is in PbTe and Bi₂Te₃.", "With spin–orbit coupling a gap in r²SCAN+rVV10 is usually too narrow, unless the bands are inverted, so it needn't be nearer the real one than the gap without."], "caution": "Some of these results are doubtful; see the notes after them.", "values": {"gap_slope_with_pressure_meV_per_GPa": -33.2, "gap_slope_with_log_volume_eV": 1.44, "least_direct_gap_slope_with_log_volume_eV": 1.04, "hydrostatic_bulk_modulus_GPa": 43.2}, "structure": {"cell": {"a": 4.135, "b": 13.682, "c": 14.157}, "sites": [["Bi", "8f", 0, 0.3599, 0.0637], ["Sn", "4c", 0, 0.0939, 0.25], ["Se", "4a", 0, 0, 0], ["Se", "4c", 0, 0.457, 0.25], ["Se", "8f", 0, 0.2753, 0.6223]], "relaxed_in": "r²SCAN+rVV10", "starting_structure": "a calculated one from the Alexandria database"}, "ground_state": {"method": "r²SCAN+rVV10", "program": "dft", "energy_above_hull_meV_per_atom": 41, "band_gap_eV": 0.76, "band_gap_with_spin_orbit_eV": 0.18, "magnetic_order": "none"}, "notes_on_the_results": {"notes": ["With 2% less and more volume (steps of 0.02 in ln V), and the shape and atoms relaxed, the pressure changes by +0.94 and −0.79 GPa, which is a bulk modulus of 43.2 GPa. Each 1% of volume changes a by 0.23%, b by 0.40% and c by 0.37%.", "The r²SCAN+rVV10 gap changes by −28 meV when squeezed and by +30 meV when stretched, so dE/d ln V is 1.44 eV and dE/dP is −33.2 meV per GPa.", "The least direct gap changes by −23 meV when squeezed and by +19 meV when stretched, so its dE/d ln V is 1.04 eV and its dE/dP is −24.2 meV per GPa.", "Spin–orbit coupling more than halves the gap in r²SCAN+rVV10, so these values, which leave it out, may be far off.", "The remaining notes are on the crystal's structure and ground state.", "Another structure of this formula, one built by analogy with a form of PbBi₂Se₄, in space group R-3m, lies 30 meV per atom below the crystal."]}, "run_times": {"this_property": ["r²SCAN+rVV10 relaxation in a fixed cell, 6 runs (14 atoms, 96 k-points): from 13 s (1 step) to 49 s (5 steps) on 16 vCPUs (Intel Xeon), summing to 3.6 min.", "r²SCAN+rVV10 single point with band energies, 3 runs (14 atoms, 80 k-points, bands at 33 k-points): 13 to 19 s each on 16 vCPUs (Intel Xeon), summing to 46 s.", "Together these used 70 vCPU-minutes."]}}